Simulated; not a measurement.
{"formula": "AgAu7In2Sb2", "space_group": "C2/m", "property": "plasma frequency and Fermi velocity", "method": {"name": "r²SCAN", "program": "The DFT code and BoltzTraP2 26.3.1", "known_error": "In our tests on 28 metals, its plasma frequencies missed the measured ones by 13% in the median and were mostly too high, most of all in the magnets Fe and FeSn, at 1.7 and 2.6 times the measured."}, "notes": ["BoltzTraP2 interpolated the bands from 4730 irreducible k-points. The sums over the Fermi surface are at 300 K, without spin–orbit coupling. The plasma frequency is Drude's, unscreened. All electrons are taken to have one mean free path λ, which isn't calculated. Correlations that make electrons heavier are left out."], "values": {"plasma_frequency_eV": 5.33, "rms_fermi_velocity_1e5_m_per_s": 8.15, "resistivity_times_mean_free_path_1e-16_ohm_m2": 15.6, "lowest_plasma_frequency_eV": 3.59, "highest_plasma_frequency_eV": 6.32, "resistivity_times_mean_free_path_along_best_axis_1e-16_ohm_m2": 11.9, "resistivity_times_mean_free_path_along_worst_axis_1e-16_ohm_m2": 29.8}, "structure": {"cell": {"a": 5.761, "b": 5.728, "c": 15.79, "beta": 92.46}, "sites": [["Ag", "2a", 0, 0, 0], ["Au", "2b", 0, 0.5, 0], ["Au", "4i", 0.3426, 0, 0.5753], ["Au", "8j", 0.2345, 0.2499, 0.8638], ["In", "4i", 0.471, 0, 0.741], ["Sb", "4i", 0.1479, 0, 0.411]], "relaxed_in": "r²SCAN", "starting_structure": "a calculated one from the Alexandria database"}, "ground_state": {"method": "r²SCAN", "program": "dft", "energy_above_hull_meV_per_atom": 79, "magnetic_order": "none"}, "notes_on_the_results": {"notes": ["The plasma frequency is 6.32 eV along b, 5.71 along a and 3.59 along c, with a root mean square of 5.33. On their own k-mesh, these sums have 0.36 states per eV and atom at the Fermi level.", "The resistivity times λ is 11.9 × 10⁻¹⁶ Ω m² along b, 13.3 along a and 29.8 normal to the ab plane, with a harmonic mean of 15.6."]}, "run_times": {"this_property": ["r²SCAN single point with band energies, 15 runs (12 atoms, 192 k-points): from 25 s (bands at 320 k-points) to 1.8 min (bands at 788 k-points) on 16 vCPUs, summing to 16 min.", "BoltzTraP2, band interpolation and Boltzmann transport, 4 runs (12 atoms, 10 bands): from 6 s (86 irreducible k-points) to 19 s (1,602 irreducible k-points) on 4 vCPUs (Intel Xeon), summing to 44 s.", "BoltzTraP2, band interpolation and Boltzmann transport (12 atoms, 10 bands, 4,730 irreducible k-points): 69 s on 32 vCPUs (AMD EPYC).", "Together these used 4.9 vCPU-hours."]}}